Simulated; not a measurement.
{"material": "amorphous SiO₂/largely crystalline HfO₂ with an oxide layer of 50% Sr and 50% V", "family": "dipole layers between amorphous silica and largely crystalline hafnia", "design": {"dopant": "V", "codopant": "Sr", "share": 50}, "added_cations_1e14_per_cm2": {"Sr": 3.63, "V": 3.63}, "method": "Learned potentials made this structure. NEP89 quenched the two films, and PET-MAD relaxed them, and then, with every mass set to 25 u, melted the middle of the stack at 5000 K, held it at 3200 K for 4.5 ps, cooled it to 1400 K in 9 ps and then to 100 K, and relaxed it. r²SCAN at 500 eV (PAW, Γ point, dipole correction) then relaxed it for up to 12 steps, towards 0.12 eV/Å. Atoms tagged 0 stayed where the potentials put them, and those tagged 2 moved as one body. The undoped stacks' and crystalline oxides' values were calculated beforehand in the DFT code, with the same PAW files. A threshold shift is the vacuum step of a blank, which is the same stack with a layer of HfO₂, less this stack's.", "check_against_measurements": "This method missed its check: for six elements, differences between mean shifts were 0.32 V off, where 0.25 was allowed and predicting no change gives 0.44. That supports a large change's direction, and not its size. The other quantities are unchecked. Measured with Sr alone, in other stacks: the most negative of five caps of unknown dose (Kirsch et al., Applied Physics Letters, 2008), whose shifts were 0.25 to 0.6 V in size (Sivasubramani et al., VLSI Symposium 2007). No measured shift was compared for V.", "limits": "There is no silicon channel, gate metal or fixed charge, and the layer was put at the interface by hand. The potentials have no explicit long-range electrostatics. PET-MAD's energies favour large dipoles more than r²SCAN's do, so it probably exaggerates differences between layers. The slab's free faces can set its gap. The melt's height is fixed by an assumed volume for each oxide, which the added thickness mostly repeats.", "note": "This is one small glass. Its step scatters from glass to glass by 0.6 to 1.2 V, depending on the layer, so only the mean of many is a prediction. A state's shares are as the DFT code divides it among the atoms, and another division would give other shares.", "zero_of_the_shifts": "The blank only adds HfO₂ to HfO₂, which should shift nothing, yet its vacuum step lies 0.26 ± 0.05 V from that of the stack with no layer, for an unknown cause. So the zero of these shifts is unsure by about that much, and those from the blank were mostly more negative than the measured ones.", "threshold_shift_of_all_cells_V": {"mean": -0.648, "standard_error": 0.08, "cells": 126, "mean_from_the_stack_with_no_layer": -0.387}, "r2SCAN": {"vacuum_step_hafnia_less_silica_eV": 0.352, "slab_gap_eV": 0.858, "highest_filled_state_shares": {"O": 0.92, "Si": 0.0, "Hf": 0.07, "Sr": 0.0, "V": 0.01}, "lowest_empty_state_shares": {"O": 0.26, "Si": 0.01, "Hf": 0.01, "Sr": 0.0, "V": 0.71}, "threshold_shift_V": -2.027, "largest_force_left_eV_per_angstrom": 0.106, "dopants": {"Sr": {"effective_coordination_number": 5.74, "oxygen_bond_angstrom": 2.57, "share_of_its_oxygens_on_Si": 0.5, "share_of_its_oxygens_on_Hf": 0.68}, "V": {"effective_coordination_number": 3.63, "oxygen_bond_angstrom": 1.721, "share_of_its_oxygens_on_Si": 0.47, "share_of_its_oxygens_on_Hf": 0.35}}, "Si_O_Si_bridges": 40, "oxygens_on_one_Si": 16, "O_O_bonds": 0}, "structure_from_the_learned_potentials": {"cell_angstrom": [10.5, 10.5, 30.0], "elements": "O O O Si O O O Si Si Si O O O O Si O O O O O O O O O O Si Si O O O Si Si O Si O O Si O O O Si Si Si O Si O O Si O O O O O O O O Si O Si O O Si Si O Si O Si Si O Si O O O Hf O O Hf O O Hf O O O Hf O O Hf Hf Hf O O Hf Hf O O O Hf Hf O O O O O O O Hf O Hf Hf Hf O O O O O O O Hf O O Hf O O Hf O Hf O O O Hf Hf O Hf O O O O O O O O Hf Hf O O O O Sr V O V Sr O Sr O O Sr V O O O O O O V O", "tags": "1001110110101101100000101001101011100010000010100111001000101100001101112212211111121222211122112122221221111212122211112211211111112121122221211111111111111111111111", "positions_angstrom": [[6.894, 10.166, 12.479], [8.244, 7.063, 5.338], [1.873, 1.411, 7.157], [6.227, 4.23, 16.834], [8.396, 6.846, 15.512], [0.911, 7.752, 13.449], [1.326, 9.439, 7.426], [6.489, 6.231, 10.849], [10.282, 2.88, 9.719], [7.905, 9.722, 8.633], [5.475, 2.922, 12.809], [9.821, 8.393, 6.616], [6.686, 7.768, 11.384], [6.95, 4.995, 11.839], [4.308, 3.884, 6.546], [2.594, 1.265, 11.385], [0.029, 5.358, 14.517], [9.495, 9.501, 8.963], [7.973, 9.884, 5.422], [5.726, 4.216, 5.823], [7.394, 2.097, 5.69], [3.8, 10.243, 7.651], [0.066, 5.752, 11.889], [7.485, 3.846, 7.739], [7.31, 5.929, 9.467], [7.238, 3.66, 6.127], [0.405, 1.994, 6.906], [1.312, 3.341, 10.095], [9.845, 1.857, 15.903], [1.698, 5.361, 7.893], [1.772, 9.1, 13.944], [2.68, 9.256, 8.274], [3.632, 3.949, 10.767], [3.054, 10.202, 11.22], [7.648, 2.356, 12.079], [7.784, 0.582, 7.752], [1.443, 4.853, 6.362], [3.001, 4.612, 5.852], [1.312, 3.017, 12.9], [8.394, 4.509, 5.348], [8.338, 4.94, 8.597], [3.43, 1.327, 7.547], [1.965, 6.646, 8.832], [0.536, 7.417, 8.889], [6.23, 9.34, 11.234], [4.382, 4.26, 8.15], [9.239, 4.126, 9.687], [0.031, 8.687, 8.019], [7.431, 8.528, 7.595], [2.428, 9.658, 9.834], [2.404, 9.504, 12.506], [7.603, 3.597, 16.292], [0.649, 3.451, 6.27], [0.347, 5.81, 5.559], [6.932, 9.859, 9.884], [4.195, 2.248, 6.459], [9.213, 5.822, 5.874], [9.158, 5.789, 7.501], [9.834, 6.176, 15.833], [9.852, 1.128, 6.026], [5.933, 3.18, 10.135], [1.366, 2.356, 11.449], [8.248, 0.815, 6.199], [3.086, 7.684, 8.213], [8.273, 8.459, 6.179], [10.147, 2.132, 8.302], [3.421, 5.491, 11.21], [4.435, 3.315, 9.488], [3.798, 1.894, 9.019], [6.502, 3.428, 11.649], [2.771, 5.556, 12.731], [4.653, 9.779, 11.216], [9.226, 1.039, 22.386], [5.302, 9.875, 23.087], [2.526, 2.125, 16.098], [4.028, 2.733, 24.285], [5.502, 6.196, 22.774], [5.441, 9.562, 20.68], [9.578, 7.97, 22.009], [3.991, 9.795, 18.977], [0.18, 7.3, 18.7], [8.215, 9.218, 17.151], [7.856, 9.554, 20.023], [2.922, 7.758, 24.031], [5.029, 1.084, 19.05], [1.134, 4.409, 22.592], [5.396, 2.662, 22.744], [7.856, 0.996, 23.923], [0.464, 6.405, 22.574], [6.161, 2.7, 20.71], [4.901, 0.786, 13.923], [2.318, 4.261, 20.701], [2.682, 4.412, 23.894], [3.483, 9.713, 24.48], [8.918, 3.788, 22.096], [7.267, 6.928, 21.744], [0.063, 2.607, 22.851], [1.302, 0.885, 19.808], [6.101, 8.144, 23.576], [6.95, 5.983, 24.272], [3.888, 4.316, 22.249], [6.416, 4.381, 22.368], [2.023, 6.157, 17.106], [8.816, 9.517, 23.885], [1.227, 8.353, 23.122], [3.926, 2.235, 17.668], [1.255, 2.498, 20.977], [6.587, 7.914, 20.1], [6.954, 4.431, 20.27], [8.077, 7.617, 23.446], [2.801, 8.407, 17.976], [9.224, 2.666, 24.404], [7.9, 1.534, 18.666], [1.551, 2.742, 24.457], [1.652, 6.167, 24.336], [1.206, 0.75, 22.916], [10.377, 10.082, 20.291], [4.676, 9.775, 15.224], [0.875, 4.602, 19.168], [9.809, 5.861, 20.722], [10.313, 9.846, 22.323], [3.955, 7.786, 22.373], [7.999, 7.198, 18.761], [0.981, 0.917, 16.589], [6.239, 0.053, 24.662], [6.981, 7.585, 16.867], [2.663, 10.052, 20.36], [8.663, 4.209, 19.135], [0.227, 7.569, 15.976], [9.362, 8.97, 18.749], [8.98, 2.772, 17.613], [0.226, 1.885, 18.282], [7.988, 4.309, 23.77], [4.511, 0.129, 16.888], [6.519, 0.934, 22.358], [1.995, 6.135, 21.045], [9.808, 5.156, 17.068], [6.749, 2.748, 24.253], [9.38, 6.042, 23.782], [3.905, 0.936, 22.409], [4.107, 6.024, 24.293], [6.693, 0.824, 20.096], [2.781, 1.132, 24.055], [7.5, 1.253, 14.489], [5.48, 8.163, 18.352], [3.008, 8.728, 14.914], [4.858, 6.167, 10.885], [8.93, 9.427, 14.931], [1.379, 7.622, 17.407], [0.836, 10.208, 14.662], [0.989, 6.035, 13.123], [4.11, 6.01, 18.359], [4.909, 3.412, 16.274], [3.469, 3.144, 14.156], [2.527, 0.784, 18.204], [5.575, 5.988, 20.352], [9.462, 3.028, 13.809], [6.492, 1.262, 13.231], [6.076, 4.09, 18.456], [0.394, 9.688, 17.548], [5.959, 5.823, 16.596], [3.339, 3.591, 19.037], [10.283, 1.86, 11.047], [2.346, 6.263, 10.323], [9.998, 5.484, 19.145], [6.243, 8.654, 15.326]]}, "structure_after_r2SCAN": {"cell_angstrom": [10.5, 10.5, 30.0], "elements": "O O O Si O O O Si Si Si O O O O Si O O O O O O O O O O Si Si O O O Si Si O Si O O Si O O O Si Si Si O Si O O Si O O O O O O O O Si O Si O O Si Si O Si O Si Si O Si O O O Hf O O Hf O O Hf O O O Hf O O Hf Hf Hf O O Hf Hf O O O Hf Hf O O O O O O O Hf O Hf Hf Hf O O O O O O O Hf O O Hf O O Hf O Hf O O O Hf Hf O Hf O O O O O O O O Hf Hf O O O O Sr V O V Sr O Sr O O Sr V O O O O O O V O", "tags": "1001110110101101100000101001101011100010000010100111001000101100001101112212211111121222211122112122221221111212122211112211211111112121122221211111111111111111111111", "positions_angstrom": [[6.946, 10.102, 12.401], [8.244, 7.063, 5.338], [1.873, 1.411, 7.157], [6.581, 3.775, 16.765], [8.702, 6.609, 15.39], [1.079, 7.476, 13.428], [1.326, 9.439, 7.426], [6.488, 6.192, 10.83], [10.293, 2.865, 9.732], [7.905, 9.722, 8.633], [5.502, 2.8, 12.771], [9.821, 8.393, 6.616], [6.669, 7.729, 11.357], [6.905, 4.958, 11.83], [4.308, 3.884, 6.546], [2.595, 1.212, 11.428], [0.275, 5.084, 14.526], [9.495, 9.501, 8.963], [7.973, 9.884, 5.422], [5.726, 4.216, 5.823], [7.394, 2.097, 5.69], [3.8, 10.243, 7.651], [0.131, 5.528, 11.891], [7.485, 3.846, 7.739], [7.334, 5.922, 9.46], [7.238, 3.66, 6.127], [0.405, 1.994, 6.906], [1.336, 3.304, 10.084], [10.077, 1.315, 15.884], [1.698, 5.361, 7.893], [2.02, 8.776, 13.886], [2.68, 9.256, 8.274], [3.67, 3.901, 10.736], [3.049, 10.155, 11.217], [7.718, 2.343, 12.109], [7.784, 0.582, 7.752], [1.443, 4.853, 6.362], [3.001, 4.612, 5.852], [1.364, 3.025, 12.893], [8.394, 4.509, 5.348], [8.338, 4.94, 8.597], [3.43, 1.327, 7.547], [1.965, 6.646, 8.832], [0.536, 7.417, 8.889], [6.22, 9.293, 11.196], [4.382, 4.26, 8.15], [9.253, 4.117, 9.668], [0.031, 8.687, 8.019], [7.431, 8.528, 7.595], [2.415, 9.672, 9.812], [2.374, 9.36, 12.414], [7.974, 3.161, 16.21], [0.649, 3.451, 6.27], [0.347, 5.81, 5.559], [6.895, 9.83, 9.843], [4.195, 2.248, 6.459], [9.213, 5.822, 5.874], [9.158, 5.789, 7.501], [10.107, 5.948, 15.809], [9.852, 1.128, 6.026], [5.983, 3.126, 10.118], [1.385, 2.333, 11.455], [8.248, 0.815, 6.199], [3.086, 7.684, 8.213], [8.273, 8.459, 6.179], [10.147, 2.132, 8.302], [3.465, 5.444, 11.157], [4.486, 3.29, 9.475], [3.798, 1.894, 9.019], [6.536, 3.368, 11.654], [2.909, 5.453, 12.692], [4.649, 9.74, 11.194], [9.452, 0.539, 22.326], [5.528, 9.376, 23.027], [2.805, 1.814, 16.124], [4.255, 2.233, 24.225], [5.728, 5.696, 22.714], [5.706, 9.067, 20.592], [9.802, 7.476, 21.938], [4.288, 9.346, 18.874], [0.518, 6.879, 18.724], [8.545, 8.834, 17.146], [8.146, 9.044, 20.035], [3.148, 7.258, 23.971], [5.389, 0.591, 18.916], [1.36, 3.909, 22.532], [5.622, 2.163, 22.684], [8.082, 0.496, 23.863], [0.69, 5.905, 22.514], [6.42, 2.184, 20.648], [5.043, 0.639, 13.903], [2.549, 3.792, 20.641], [2.908, 3.912, 23.834], [3.709, 9.213, 24.42], [9.112, 3.276, 22.005], [7.478, 6.444, 21.684], [0.29, 2.107, 22.791], [1.598, 0.387, 19.756], [6.327, 7.644, 23.516], [7.176, 5.484, 24.212], [4.114, 3.816, 22.189], [6.642, 3.882, 22.308], [2.295, 5.689, 17.06], [9.042, 9.017, 23.825], [1.454, 7.854, 23.062], [4.287, 1.87, 17.658], [1.533, 2.001, 20.921], [6.886, 7.412, 20.019], [7.256, 3.897, 20.234], [8.303, 7.118, 23.386], [3.156, 7.944, 17.83], [9.451, 2.166, 24.344], [8.208, 0.94, 18.659], [1.777, 2.242, 24.397], [1.878, 5.667, 24.276], [1.432, 0.25, 22.856], [10.638, 9.643, 20.265], [4.984, 9.467, 15.064], [1.128, 4.155, 19.083], [9.996, 5.369, 20.64], [10.539, 9.346, 22.263], [4.182, 7.286, 22.313], [8.314, 6.77, 18.675], [1.327, 0.531, 16.605], [6.466, -0.447, 24.602], [7.286, 7.242, 16.802], [2.941, 9.524, 20.249], [8.935, 3.708, 19.023], [0.571, 7.282, 15.99], [9.68, 8.532, 18.755], [9.228, 2.19, 17.643], [0.518, 1.494, 18.258], [8.214, 3.81, 23.71], [4.709, -0.321, 16.752], [6.745, 0.435, 22.298], [2.209, 5.652, 21.0], [10.041, 4.943, 17.038], [6.976, 2.248, 24.193], [9.606, 5.542, 23.722], [4.132, 0.437, 22.349], [4.333, 5.524, 24.234], [6.959, 0.291, 20.097], [3.007, 0.632, 23.995], [7.624, 1.065, 14.442], [5.792, 7.725, 18.259], [3.403, 8.35, 14.592], [4.867, 6.141, 10.756], [9.192, 9.306, 14.984], [1.69, 7.163, 17.414], [1.193, 9.841, 14.763], [1.117, 5.76, 13.091], [4.437, 5.537, 18.249], [5.237, 3.026, 16.161], [3.559, 2.944, 14.209], [2.88, 0.431, 18.19], [5.906, 5.452, 20.19], [9.503, 2.861, 14.069], [6.588, 1.168, 13.208], [6.385, 3.46, 18.356], [0.761, 9.343, 17.669], [6.382, 5.388, 16.591], [3.649, 3.201, 18.986], [10.307, 1.833, 11.042], [2.355, 6.221, 10.308], [10.246, 5.035, 19.054], [6.564, 8.378, 15.276]]}, "run_times": ["melt and quench of 2 cells with the learned potential PET-MAD, 64 runs (166 atoms): 2,007 to 5,670 s each on 4 vCPUs (AMD EPYC, Intel Xeon).", "r²SCAN relaxation, 128 runs (166 atoms): 115 to 1,144 s each on 16 vCPUs (AMD EPYC, Intel Xeon).", "HSE06 single point, 4 runs (166 atoms): 723 to 1,045 s each on 16 vCPUs (AMD EPYC, Intel Xeon)."]}